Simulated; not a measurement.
{"formula": "CsPbI2Br", "space_group": "Pnma", "property": "relaxed structure and ground state", "method": {"name": "r²SCAN", "program": "dft", "spin_orbit_shift_from": {"band gap": "r²SCAN+SOC", "formation energy": "r²SCAN+SOC"}, "in_general": "The crystal is relaxed with density functional theory in a plane-wave PAW code, using r²SCAN, a meta-GGA functional, with spin. DFT starts from a learned potential's guess (PET-MAD or PET-OMat) where that lies near the starting structure, and from the starting structure too where the guess goes far. A few collinear magnetic orders are tried wherever a moment survives, and the relaxation keeps the starting symmetry unless such an order lowers it. All this is at 0 K, for perfectly ordered crystals, without zero-point energy, spin–orbit coupling, a Hubbard U or long-range dispersion forces.", "caveats": ["The real perovskite has I and Br mixed. This is an ordered model of it."]}, "structure": {"cell": {"a": 9.027, "b": 11.706, "c": 8.708}, "sites": [["Cs", "4c", 0.0741, 0.25, 0.507], ["Pb", "4a", 0, 0, 0], ["I", "8d", 0.2063, 0.5461, 0.7032], ["Br", "4c", 0.4787, 0.25, 0.5831]], "relaxed_in": "r²SCAN", "starting_structure": "a guess, made by putting Br on a third of the I sites of the black orthorhombic CsPbI3 from the Crystallography Open Database", "before_relaxation": {"space_group": "Pnma", "cell": {"a": 8.708, "b": 12.264, "c": 8.427}, "sites": [["Cs", "4c", 0.0616, 0.25, 0.4799], ["Pb", "4a", 0, 0, 0], ["I", "8d", 0.1987, 0.5327, 0.6955], ["Br", "4c", 0.497, 0.25, 0.5646]]}}, "values": {"volume_Å3_per_atom": 46.01, "density_g_per_cm3": 4.86, "formation_energy_eV_per_atom": -1.295, "cohesive_energy_eV_per_atom": 2.76, "band_gap_eV": 2.18, "least_direct_gap_eV": 2.18, "formation_energy_with_spin_orbit_eV_per_atom": -1.238, "band_gap_with_spin_orbit_eV": 1.1, "magnetic_order": "none"}, "notes_on_the_results": {"notes": ["Relaxed CsPbI₂Br: space group Pnma, 20 atoms in the primitive cell, 46.01 Å³ per atom, 4.86 g/cm³", "Neighbours: Cs has 2 Br at 3.67 and 3.71 Å and 6 I (2 at 3.93, 2 at 4.04 and 2 at 4.08 Å). Pb has 2 Br at 3.02 Å and 4 I at 3.23 Å [PbBr₂I₄ octahedron]. I has 2 Pb at 3.23 Å (152° apart) and 3 Cs (1 at 3.93, 1 at 4.04 and 1 at 4.08 Å). Br has 2 Pb at 3.02 Å (151° apart) and 2 Cs at 3.67 and 3.71 Å.", "DFT ends in this structure both from the starting structure and from a learned potential's guess.", "Formation energy: −1.295 eV per atom, from bcc Cs (space group Im-3m), fcc Pb (space group Fm-3m), solid I₂ (space group Cmce) and solid Br₂ (space group Cmce).", "Magnetism: no moments survive from a start with parallel spins.", "Band gap (r²SCAN): 2.18 eV, direct, at Γ.", "Band gap in r²SCAN, with spin–orbit coupling: 1.10 eV, against 2.18 eV without it. With it the gap is direct, or nearly so.", "In r²SCAN the coupling raises the formation energy by 0.057 eV per atom, to −1.238."]}, "run_times": {"this_calculation": ["The learned potential PET-MAD, first guess at the structure, which DFT may not use (20 atoms): 11 s on 4 vCPUs (AMD EPYC).", "r²SCAN single point, 3 runs (20 atoms): from 21 s (8 k-points) to 28 s (18 k-points, spin-polarised) on 4 vCPUs (AMD EPYC), summing to 77 s.", "r²SCAN relaxation, 2 runs (20 atoms): 23 s (54 k-points, 3 steps) and 38 s (18 k-points, 5 steps) on 16 vCPUs (AMD EPYC).", "r²SCAN relaxation (20 atoms, 8 k-points, 5 steps): 30 s on 4 vCPUs (AMD EPYC).", "r²SCAN single point with band energies (20 atoms, 18 k-points, bands at 47 k-points): 26 s on 16 vCPUs (AMD EPYC).", "r²SCAN single point with band energies (20 atoms, 18 k-points, bands at 4 k-points): 22 s on 4 vCPUs (AMD EPYC).", "r²SCAN+SOC single point with band energies, 2 runs (20 atoms, 8 k-points): 22 s (bands at 9 k-points) and 27 s (with a search for the band edges over many further k-points) on 16 vCPUs (AMD EPYC).", "Together these used 46 vCPU-minutes."]}}